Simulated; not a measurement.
{"formula": "PbF2", "space_group": "Fm-3m", "property": "the electronic and static permittivities, Born charges and optical vibrations at Γ", "method": {"name": "the dielectric response, starting from the crystal as relaxed in PBEsol", "program": "our DFT code", "run_in": "PBEsol", "as_run": ["Our DFT code calculated the response to a field and the vibrations at Γ by perturbation theory in PBEsol, for the relaxed crystal."], "by_quantity": ["birefringence: PBEsol, of the electrons alone, at long wavelengths; in size", "refractive index: PBEsol, of the electrons alone, at long wavelengths"], "in_general": "Perturbation theory gives the electronic permittivity and, except in most magnets, the Born charges. Where it can't take the ground state's functional, another stands in. Harmonic vibrations give the ions' part. Against measurements, r²SCAN's electronic permittivity was typically 5% off (HSE06's 2%), at worst 31% high or 66% low, and the top frequency 3%. Across 120 crystals, r²SCAN's static permittivity was typically 4% off below 20, and 21% above. Our DFT code gives the electrons' response and force constants. A repeat uses VASP. Our own scripts take slopes where runs give only forces or Berry phases, impose symmetry and sum rules, find the modes, and apply Gonze and Lee's formulas."}, "notes": ["Our DFT code calculated the response to a field and the vibrations at Γ by perturbation theory in PBEsol, for the relaxed crystal."], "structure": {"cell": {"a": 5.899}, "sites": [["Pb", "4a", 0, 0, 0], ["F", "8c", 0.25, 0.25, 0.25]], "relaxed_in": "PBEsol", "starting_structure": "a measured one from the Crystallography Open Database"}, "values": {"electronic_permittivity": 3.4, "static_permittivity": 29.3, "refractive_index": 1.845, "birefringence": 0, "lowest_optical_vibration_at_Γ_in_cm⁻¹": 109, "highest_vibration_at_Γ_without_the_longitudinal_shift_in_cm⁻¹": 248, "highest_vibration_at_Γ_with_the_longitudinal_shift_in_cm⁻¹": 321}, "notes_on_the_results": {"notes": ["Electronic permittivity ε∞, with the ions held: 3.40. Well below the gap and above the vibrations, the mean gives a refractive index of 1.845.", "Born charges in e, as means over directions: Pb +3.22, F −1.61.", "Static permittivity, with the ions free and the cell held: 29.3. The ions' part comes from the vibration at 109 cm⁻¹, whose kinetic energy is 85% F and 15% Pb.", "Optical vibrations at Γ, without the longitudinal shift, in cm⁻¹: 109* (×3), 248 (×3). Those marked * are infrared-active. The lowest one's kinetic energy is 85% F and 15% Pb, and the highest one's 100% F. With the field that a long polar wave brings, the highest frequency in any direction is 321 cm⁻¹, and that vibration's kinetic energy is 85% F and 15% Pb."]}, "run_times": {"this_calculation": ["Our DFT code, PBEsol DFPT Γ-point phonons, permittivity and Born charges with their ground state (3 atoms, 6×6×6 k-mesh): 5 s on 4 vCPUs (Intel Xeon)."]}}